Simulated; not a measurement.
{"formula": "La4BiSb3", "space_group": "I4/mmm", "property": "band gap", "method": {"name": "HSE06, without phonons or spin–orbit coupling, but for the values that name the coupling", "program": "dft", "known_error": "In our tests HSE06 closed several narrow gaps, of up to 0.3 eV, and an optical one of 0.75 eV. A zero can also be false where the real crystal has a lower symmetry."}, "values": {"band_gap_eV": 0.0, "band_gap_with_spin_orbit_eV": 0.0}, "structure": {"cell": {"a": 6.555, "c": 13.108}, "sites": [["La", "4c", 0, 0.5, 0], ["La", "4e", 0, 0, 0.2521], ["Bi", "2a", 0, 0, 0], ["Sb", "2b", 0, 0, 0.5], ["Sb", "4d", 0, 0.5, 0.25]], "relaxed_in": "r²SCAN+rVV10", "starting_structure": "a calculated one from the Alexandria database"}, "ground_state": {"method": "r²SCAN+rVV10", "program": "dft", "energy_above_hull_meV_per_atom": 1, "band_gap_eV": 0.0, "band_gap_with_spin_orbit_eV": 0.0, "magnetic_order": "none"}, "notes_on_the_results": {"notes": ["The valence and conduction bands overlap, by at least 0.36 eV.", "When HSE06 is made self-consistent with spin–orbit coupling, any gap is still under 0.05 eV.", "The remaining notes are on the crystal's structure and ground state.", "Spin–orbit coupling takes the ground state's density of states at the Fermi level from 0.07 to 0.10 per eV per atom."]}, "run_times": {"this_property": ["HSE06 single point with band energies (8 atoms, 75 k-points, bands at 4 k-points): 22 s on 16 vCPUs (AMD EPYC).", "HSE06+SOC single point with band energies (8 atoms, 75 k-points, bands at 1 k-point): 2.4 min on 32 vCPUs (Intel Xeon).", "Together these used 84 vCPU-minutes."]}}